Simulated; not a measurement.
{"formula": "LaY3Sb4", "space_group": "Cmmm", "property": "orbital make-up of the electronic states", "method": {"name": "r²SCAN+rVV10, with Löwdin's projections of the states", "program": "our DFT code", "known_error": "In our tests on 61 crystals, our DFT code and VASP agreed within 0.05 eV on a centre and 1 point on a share nine times in ten, but another choice of orbitals often changes a share by 10 to 60% of itself, and typically moves a centre by 0.1 eV, or by 0.3 for an early metal's d and 0.7 for a metal's p."}, "notes": ["Our DFT code projects the states on free atoms' orbitals, made orthogonal by Löwdin's method, and our own script averages over energy, so counts and shares are approximate.", "A shell's centre is the mean energy of the middle 80% of its filled states, over all its element's atoms, and its marks are the means around their 10% and 90% points. Its count includes its share of the bonds, so a formally empty shell has one too.", "Energies are from the Fermi level, and states are counted down to −12 eV, or −17 for La 5d, Y 4d, Sb 5s and Sb 5p. A shell may have gaps between its marks, so its centre is a mean and needn't be a level. Weight in a distant band can pull a mark far out, and the centre too.", "Densities of states are of both spins, and are converged to about 5%, except beside narrow peaks and in dips. Those at the Fermi level are averaged over about 0.1 eV, so beside a steep edge they take in its tail.", "The rest of the states lies in shells that aren't named, such as most elements' outer s, or in no orbital, as between the atoms. Most metals' empty p shells aren't projected on, so their neighbours' counts and shares take in part of that weight.", "The d shells of La and Y are wide enough to take in part of the neighbours' states, so their weight in the filled states and at the Fermi level can be too high.", "The f shell of La is empty in the free atom, so its count is mixed in from other states, and its weight in the filled states and at the Fermi level depends much on the projection.", "These states are calculated without spin–orbit coupling, which would split Sb 5p."], "values": {"filled_shells": {"La 5d": {"electrons_per_atom": 2.1, "centre_eV": null, "lower_mark_eV": null, "upper_mark_eV": -1.1}, "La 4f": {"electrons_per_atom": 0.2, "centre_eV": -1.43, "lower_mark_eV": -4.1, "upper_mark_eV": -0.5}, "Y 4d": {"electrons_per_atom": 1.9, "centre_eV": null, "lower_mark_eV": null, "upper_mark_eV": -1.1}, "Sb 5s": {"electrons_per_atom": 1.5, "centre_eV": -8.93, "lower_mark_eV": -9.4, "upper_mark_eV": -8.3}, "Sb 5p": {"electrons_per_atom": 3.9, "centre_eV": -2.09, "lower_mark_eV": -3.4, "upper_mark_eV": -1.0}}, "states_at_the_fermi_level_per_eV_per_atom": 0.1, "mean_states_per_eV_per_atom_in_ranges_from_the_fermi_level": {"−1.5 to 0 eV": 0.48, "−0.3 to 0 eV": 0.089, "0 to 0.3 eV": 0.11, "0 to 1.5 eV": 0.29}, "shares_at_the_fermi_level_percent": {"Sb 5p": 40, "Y 4d": 39, "La 5d": 15, "La 4f": 4, "the rest": 3}, "states_at_the_fermi_level_per_eV_per_atom_of_its_element": {"La 5d": 0.12, "La 4f": 0.029, "Y 4d": 0.11, "Sb 5s": 0.0, "Sb 5p": 0.082}}, "structure": {"cell": {"a": 8.868, "b": 12.544, "c": 4.439}, "sites": [["La", "2a", 0, 0, 0], ["Y", "2b", 0.5, 0, 0], ["Y", "4f", 0.25, 0.25, 0.5], ["Sb", "4h", 0.2591, 0, 0.5], ["Sb", "4i", 0, 0.2544, 0]], "relaxed_in": "r²SCAN+rVV10", "starting_structure": "a calculated one from the Alexandria database"}, "ground_state": {"method": "r²SCAN+rVV10", "program": "our DFT code", "energy_above_hull_meV_per_atom": 12, "magnetic_order": "none"}, "notes_on_the_results": {"notes": ["Part of La 5d lies far down, among the s bands, which pull its lower mark down to −7.7 eV, and can pull its centre too, which comes out at −2.52 eV, so neither is given as a value.", "Part of Y 4d lies far down, among the s bands, which pull its lower mark down to −7.4 eV, and can pull its centre too, which comes out at −2.37 eV, so neither is given as a value.", "Within 1.5 eV of the Fermi level the density of states, per eV and atom and averaged over about 0.1 eV, is highest (1.24) at the lower end of that range. Within 1.5 eV of the Fermi level it is lowest (0.085) at −0.10 eV."]}, "run_times": {"this_property": ["Our DFT code, r²SCAN+rVV10 single point with density of states (8 atoms, 200 k-points, 1,215-point k-mesh for the density of states): 27 s on 16 vCPUs (AMD EPYC)."]}}